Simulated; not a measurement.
{"formula": "ZnSe2O5", "space_group": "Pbcn", "property": "orbital make-up of the electronic states", "method": {"name": "r²SCAN, with Löwdin's projections of the states", "program": "our DFT code", "known_error": "In our tests on 61 crystals, our DFT code and VASP agreed within 0.05 eV on a centre and 1 point on a share nine times in ten, but another choice of orbitals often changes a share by 10 to 60% of itself, and typically moves a centre by 0.1 eV, or by 0.3 for an early metal's d and 0.7 for a metal's p."}, "notes": ["Our DFT code projects the states on free atoms' orbitals, made orthogonal by Löwdin's method, and our own script averages over energy, so counts and shares are approximate.", "A shell's centre is the mean energy of the middle 80% of its filled states, over all its element's atoms, and its marks are the means around their 10% and 90% points. Its count includes its share of the bonds, so a formally empty shell has one too.", "What a shell has below the lowest energy that is counted, as in the 2s bands of N, O and F, is left out, so its count can be short.", "In our tests against measurement (in arXiv:1505.05245 and arXiv:2007.11150), r²SCAN put the d states of Zn and Cd 1.6 to 3.2 eV too high.", "Energies are from the valence-band top, and states are counted down to −12 eV, or −17 for Zn 3d. A shell may have gaps between its marks, so its centre is a mean and needn't be a level. Weight in a distant band can pull a mark far out, and the centre too.", "The shares of the highest filled and the lowest empty state are means over any states that are degenerate with them. Those within 0.3 eV can differ, since a flatter band nearby can outweigh that state.", "The rest of the states lies in shells that aren't named, such as most elements' outer s, or in no orbital, as between the atoms. Most metals' empty p shells aren't projected on, so their neighbours' counts and shares take in part of that weight.", "These states are calculated without spin–orbit coupling, which would split Se 4p.", "The remaining notes are on the crystal's structure and ground state.", "The gap in r²SCAN is typically 20 to 30% too narrow, by our tests."], "values": {"filled_shells": {"Zn 3d": {"electrons_per_atom": 9.9, "centre_eV": -4.44, "lower_mark_eV": -5.7, "upper_mark_eV": -2.6}, "Se 4p": {"electrons_per_atom": 2.0, "centre_eV": -5.1, "lower_mark_eV": -7.1, "upper_mark_eV": -1.5}, "O 2p": {"electrons_per_atom": 4.8, "centre_eV": -3.1, "lower_mark_eV": -6.6, "upper_mark_eV": -0.9}}, "shares_within_0.3_eV_of_the_valence_band_top_percent": {"O 2p": 68, "Se 4p": 13, "Zn 3d": 2, "the rest": 16}, "shares_within_0.3_eV_of_the_conduction_band_bottom_percent": {"Se 4p": 60, "O 2p": 23, "the rest": 17}, "shares_of_the_highest_filled_state_percent": {"O 2p": 67, "Se 4p": 13, "Zn 3d": 2, "the rest": 19}, "shares_of_the_lowest_empty_state_percent": {"Se 4p": 60, "O 2p": 23, "Zn 3d": 1, "the rest": 16}}, "structure": {"cell": {"a": 6.801, "b": 10.436, "c": 6.055}, "sites": [["Zn", "4c", 0, 0.0597, 0.25], ["Se", "8d", 0.1319, 0.3453, 0.0296], ["O", "4c", 0, 0.4309, 0.25], ["O", "8d", 0.1579, 0.0668, 0.5448], ["O", "8d", 0.1951, 0.2097, 0.1569]], "relaxed_in": "r²SCAN", "starting_structure": "a calculated one from the Materials Project"}, "ground_state": {"method": "r²SCAN", "program": "our DFT code", "energy_above_hull_meV_per_atom": 0, "magnetic_order": "none"}, "run_times": {"this_property": ["Our DFT code, r²SCAN single point with density of states (32 atoms, 48 k-points, 432-point k-mesh for the density of states): 51 s on 16 vCPUs (AMD EPYC)."]}}